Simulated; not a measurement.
{"formula": "ScInS2", "space_group": "R3m", "property": "relaxed structure and formation energy", "method": {"name": "r²SCAN", "program": "dft", "known_error": "On compounds other than oxides and halides in our tests, it missed measured formation enthalpies by 0.06 eV per atom and volumes by 1.6% on average. Its competing phases and elements may have used any of our builds. Put on one zero, their energies agreed within 0.13 meV per atom in nine of ten, but about one magnetic run in fifty ended in another state."}, "notes": ["A learned potential took the relaxation's first steps, and DFT finished it. No distortion of lower symmetry was looked for, except any that an order of spins or orbitals brings, so the crystal may be unstable against one.", "The hull is built from a list of measured and predicted phases of these elements, in the same method. Most of those were relaxed by a learned potential and then loosely by DFT, which in a few left the potential's cell as it was.", "In our tests the cohesive energies of 22 transition metals missed by 0.4 eV per atom on average, and a compound carries its elements' errors in proportion.", "A label such as S1 counts that element's sites, in the structure's order.", "The formation energy is relative to hcp Sc (ferromagnetic in r²SCAN, unlike the real metal; the moments lower that metal by about 40 meV per Sc atom), tetragonal In and orthorhombic S₈."], "caution": "Some of these results are doubtful; see the notes after them.", "values": {"formation_energy_eV_per_atom": -1.493, "energy_above_hull_meV_per_atom": 57, "cohesive_energy_eV_per_atom": 4.58, "band_gap_eV": 0.52, "gap_is_direct": false, "least_direct_gap_eV": 1.75, "density_g_per_cm3": 4.09, "volume_Å3_per_atom": 22.71, "magnetic_order": "none", "dimensions_of_bonding": 3, "is_polar": true, "nearest_neighbours_Å": {"Sc–S": 2.58, "In–S": 3.09}, "neighbours": {"Sc": "6 S (3 at 2.58 and 3 at 2.61 Å) [ScS₆ octahedron]", "In": "6 S (3 at 3.09 and 3 at 3.25 Å) and 6 In at 3.73 Å [distorted InS₆ trigonal prism]", "S1": "3 Sc at 2.58 Å and 3 In at 3.25 Å", "S2": "3 Sc at 2.61 Å and 3 In at 3.09 Å"}, "shortest_distances_of_other_pairs_Å": {"Sc–Sc": 3.73, "Sc–In": 3.85}, "lowest_mixture_of_other_formulas": [{"formula": "Sc2S3", "space_group": "Fddd", "share_of_atoms": 0.625, "formation_energy_eV_per_atom": -2.197, "structure_is_from": "the Materials Project"}, {"formula": "InS", "space_group": "P6_3/mmc", "share_of_atoms": 0.25, "formation_energy_eV_per_atom": -0.707, "structure_is_by_analogy": true}, {"formula": "In", "share_of_atoms": 0.125}], "energy_above_that_mixture_meV_per_atom": 57}, "structure": {"cell": {"a": 3.733, "c": 22.582}, "sites": [["Sc", "3a", 0, 0, 0], ["In", "3a", 0, 0, 0.1703], ["S", "3a", 0, 0, 0.396], ["S", "3a", 0, 0, 0.6016]], "relaxed_in": "r²SCAN", "before_relaxation": {"source": "a calculated one from the Alexandria database", "space_group": "R3m", "cell": {"a": 3.741, "c": 22.623}, "sites": [["Sc", "3a", 0, 0, 0], ["In", "3a", 0, 0, 0.1689], ["S", "3a", 0, 0, 0.397], ["S", "3a", 0, 0, 0.6024]]}}, "notes_on_the_results": {"notes": ["With a gap as narrow as this crystal's, r²SCAN can put the wrong valley lowest, as it does in Ge.", "Through its 6 S, Sc shares a face with 1 In, edges with 6 Sc and 3 In, and corners with 9 In. Through its 6 S, In shares a face with 1 Sc, edges with 3 Sc and 6 In, and corners with 9 Sc.", "Another structure of this formula, one built by analogy with a form of TlScS₂, in space group P6_3/mmc, lies 15 meV per atom below the crystal. That structure has a formation energy of −1.507 eV per atom and 22.5 Å³ per atom, and is listed with 8 atoms in its primitive cell. On its own mesh of k-points, that structure's gap is 0.8 eV in r²SCAN (a full calculation, which looks between those k-points, may find it up to 1 eV narrower, or closed).", "The InS in the mixture lies 5 meV per atom below a measured form, which is in space group Pnnm (COD 1540925).", "No moments survive from a start with parallel spins.", "The band gap is indirect, from the zone-boundary point k = (0, 0, 1.5) to the zone-boundary point k = (0, 0.5, 1). The least direct gap lies at the zone-boundary point k = (0, 0, 1.5). Here k is in the reciprocal axes of the conventional cell.", "At its size, the gap in r²SCAN is typically 20 to 40% too narrow, by our tests, and can be under half the real one."]}, "run_times": {"relaxation_and_ground_state": ["The learned potential PET-MAD, first guess at the structure, which DFT may not use (4 atoms): 17 s on 4 vCPUs (Intel Xeon).", "r²SCAN single point, 2 runs (4 atoms): 5 s (400 k-points) and 6 s (100 k-points, spin-polarised) on 4 vCPUs (AMD EPYC).", "r²SCAN relaxation, 3 runs (4 atoms): from 9 s (242 k-points, 3 steps) to 10 s (400 k-points, 3 steps) on 4 vCPUs (AMD EPYC), summing to 29 s.", "r²SCAN single point with band energies, 2 runs (4 atoms, 338 k-points): 6 s (bands at 16 k-points) and 10 s (bands at 154 k-points) on 4 vCPUs (AMD EPYC).", "Together these used 4.9 vCPU-minutes."]}}